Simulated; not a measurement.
{"formula": "Sc2IO6", "space_group": "P4_2/mnm", "property": "Bader charges", "method": {"name": "r²SCAN, with Bader's analysis of the density", "program": "our DFT code", "known_error": "In our tests on over 100 crystals, our DFT code's and VASP's mean charges of an element differed by 0.01 e in the median, and by about 0.3 e at most, in perchlorates, where our DFT code's match a calculation with all the electrons."}, "notes": ["A Bader charge is not an oxidation state: in a salt it's usually smaller, and in an alloy it also counts how the atoms share the space.", "Our own script averages the atoms' charges, and gives any maximum of the density on a bond between two like atoms of a non-metal or metalloid to those atoms.", "Electrons between the atoms, as in an electride, count as an atom's unless the density has a maximum there.", "The values leave out spin–orbit coupling."], "structure": {"cell": {"a": 4.782, "c": 9.585}, "sites": [["Sc", "4e", 0, 0, 0.3336], ["I", "2a", 0, 0, 0], ["O", "4f", 0.2947, 0.2947, 0], ["O", "8j", 0.3096, 0.3096, 0.3417]], "relaxed_in": "r²SCAN", "starting_structure": "a calculated one from the Alexandria database"}, "values": {"mean_charges_e": {"Sc": 2.13, "I": 3.09, "O": -1.23}, "mean_basin_volumes_Å3": {"Sc": 8.5, "I": 10.7, "O": 13.6}}, "ground_state": {"method": "r²SCAN", "program": "our DFT code", "energy_above_hull_meV_per_atom": 71, "magnetic_order": "none"}, "run_times": {"this_property": ["Our DFT code, r²SCAN single point with Bader charges (18 atoms, 432 k-points): 45 s on 4 vCPUs (Intel Xeon)."]}}